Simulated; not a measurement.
{"formula": "Zr8Fe2Ni", "space_group": "C2/m", "property": "electric field gradients and quadrupole couplings", "method": {"name": "r²SCAN", "program": "our DFT code", "known_error": "In our tests on 74 crystals, none a known magnet or with a U, 83 quadrupole couplings lay typically 10% from the measured ones, but small ones can be far off, and in four salts with nearly degenerate d orbitals Fe's Mössbauer splittings were mostly 1.6 to 3 times too large."}, "notes": ["The gradients are for atoms at rest. Vzz is the tensor's principal value of largest size. A coupling is the size of eQVzz/h, for the isotope's tabulated quadrupole moment Q (Stone, IAEA, INDC(NDS)-0833, 2021). A site's number counts its element's sites in the structure's order.", "The gradient at Ni is less sure than the known error says. In our repeats of gradients over 0.3 × 10²¹ V/m² that passed our other checks, our DFT code's and VASP's sizes differed by over a quarter at 17 of 48 sites of Ni and 12 of 44 of Ir, against 4% of all others.", "The gradients are those of the magnetic state, whose order, uneven filling of the orbitals or slight distortion can give a site a gradient or an asymmetry that the structure's symmetry forbids. Where it makes a site's atoms differ, the largest is given. An NQR line leaves out the hyperfine field of that order, which would split it.", "The remaining notes are on the crystal's structure and ground state.", "r²SCAN puts the magnetic metals Cr, Fe and Co too low in energy beside many of their compounds, so one that has been made can seem unstable, most of all where that element is among its competing phases.", "r²SCAN can give a metal moments that are too large, or that the real one lacks, and can choose the wrong order."], "caution": "Some of these results are doubtful; see the notes after them.", "values": {"sites": {"Zr1": {"Vzz_1e21_V_per_m2": 2.53, "asymmetry": 0.88, "isotope": "91Zr", "quadrupole_coupling_size_MHz": 10.8, "highest_NQR_line_MHz": 2.9}, "Zr2": {"Vzz_1e21_V_per_m2": -5.5, "asymmetry": 0.47, "isotope": "91Zr", "quadrupole_coupling_size_MHz": 23.4, "highest_NQR_line_MHz": 6.75}, "Zr3": {"Vzz_1e21_V_per_m2": -6.85, "asymmetry": 0.96, "isotope": "91Zr", "quadrupole_coupling_size_MHz": 29.2, "highest_NQR_line_MHz": 7.76}, "Zr4": {"Vzz_1e21_V_per_m2": -3.38, "asymmetry": 0.91, "isotope": "91Zr", "quadrupole_coupling_size_MHz": 14.4, "highest_NQR_line_MHz": 3.85}, "Fe": {"Vzz_1e21_V_per_m2": 6.31, "asymmetry": 0.07}, "Ni": {"Vzz_1e21_V_per_m2": 2.4, "asymmetry": 0.81, "Vzz_axis": "towards a neighbouring Zr", "isotope": "61Ni", "quadrupole_coupling_size_MHz": 9.4, "highest_NQR_line_MHz": 5.19}}}, "structure": {"cell": {"a": 16.508, "b": 4.68, "c": 5.96, "beta": 110.76}, "sites": [["Zr", "4i", 0.0924, 0, 0.4713], ["Zr", "4i", 0.1765, 0, 0.0126], ["Zr", "4i", 0.2993, 0, 0.6583], ["Zr", "4i", 0.4691, 0, 0.2186], ["Fe", "4i", 0.3358, 0, 0.2651], ["Ni", "2a", 0, 0, 0]], "relaxed_in": "r²SCAN", "starting_structure": "a calculated one from the Alexandria database"}, "ground_state": {"method": "r²SCAN", "program": "our DFT code", "energy_above_hull_meV_per_atom": 135, "magnetic_order": "antiferromagnetic"}, "notes_on_the_results": {"notes": ["By Löwdin's projections, Ni's d orbitals hold 8.81 electrons, and dxy + dx²−y² − (dxz + dyz)/2 − dz² is +0.05, with z along the axis of Vzz. These counts move charge from anions to cations, so they compare only between sites with like neighbours, and to about 0.03 electron. A positive imbalance makes Vzz more positive, but uneven p orbitals, which aren't counted, often outweigh it.", "At Zr1, Zr2, Zr3, Zr4 and Fe, a coarser mesh of k-points may change the gradient by up to a quarter, or by 0.04 × 10²¹ V/m² where it is small.", "Where the asymmetry is near 1, Vzz's sign and axis say little."]}, "run_times": {"this_property": ["Our DFT code, r²SCAN single point with electric field gradients, with its SCF unconverged, 2 runs (22 atoms, spin-polarised): 8.6 min (224 k-points) and 13 min (420 k-points) on 16 vCPUs (AMD EPYC).", "Our DFT code, r²SCAN single point with electric field gradients, 2 runs (22 atoms, spin-polarised): 4.1 min (224 k-points) and 6.1 min (420 k-points) on 16 vCPUs (AMD EPYC).", "Our DFT code, r²SCAN single point, 2 runs (22 atoms, 240 k-points, spin-polarised): 3.0 to 9.6 min each on 16 vCPUs (AMD EPYC).", "Together these used 12 vCPU-hours."]}}